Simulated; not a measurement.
{"fragment": "cyclo[C(CH2)CHCHCHCH]", "formula": "C6H6", "face": "Ir(100)", "about": "Part of a network of reactions for the thermal atomic layer deposition of Ir on itself. The slab was cut from the crystal at rev-vdW-DF2's lattice (a = 3.859 Å), and is 7.7 Å thick, with its lowest 60% of atoms held. In rev-vdW-DF2 its surface energy is 22% above that of the lowest face that was tried, (111). In rev-vdW-DF2's tests of this slab with Cl, CO and an adatom, a finer k-mesh than the energies' moved an energy of adsorption by up to 0.009 eV (0.5%), a wider cell (where the site was the same) by 0.02 eV (0.9%), and more held layers by 0.06 eV (3.3%), where the percentages are of those energies' mean size. This face is as it was cut. A real clean Ir(100) takes on a denser, nearly hexagonal top layer, which many adsorbates undo, and which wasn't calculated.", "method": "Plane-wave PAW DFT. rev-vdW-DF2 made the structures and vibrations, from starts that learned potentials proposed, and r²SCAN+rVV10, optB88-vdW and RPBE are single points on those structures. optB88-vdW is close kin to rev-vdW-DF2, so their agreement shows little, and RPBE has no dispersion, so it binds large fragments too weakly. A star marks what is adsorbed. Each fragment is alone in its cell on a clean face, where a film that grows is crowded and rough. Energies are electronic, with no zero-point energy unless they say so. The slab is Ir80, with its lowest 48 atoms held, in a cell of 1.19 nm² by 22.5 Å, with a dipole correction. Its k-mesh is 2×2 shifted for structures and 3×3 shifted for energies, which are extrapolated from a Gaussian smearing of 0.2 eV. Each energy had a search for lower electronic states. rev-vdW-DF2's also tested for a magnet, and the other methods have spin only where it found one. Free molecules and solids were relaxed in rev-vdW-DF2 too, in cells and meshes of their own, and each method has one cutoff for them and the slab. Atoms count as bonded within 1.22 times the sum of their covalent radii plus 0.1 Å, and hollows of different stacking aren't told apart. Wavenumbers are with the slab held still, so by the reduced mass the stretch of a bond to one of its atoms is too low, by up to about half where that atom is much the lighter.", "search": "The learned potential PET-MAD relaxed 112 starts, which were made by docking it at random sites. It then tried 96 changes to the lowest. Another learned potential relaxed 144 more starts. DFT relaxed 2 of the proposed structures.", "known_errors": ["Against 9 binding energies of H, O and small molecules on Ru, Rh and Ir, derived from measurements, the mean absolute error was 0.33 eV (29% of the mean size) in rev-vdW-DF2, 0.49 (43%) in r²SCAN+rVV10, 0.33 (29%) in optB88-vdW and 0.29 (25%) in RPBE. In rev-vdW-DF2, all of them were too strong. RPBE's error is mostly that of NH₃ and two alkanes, which it binds too weakly or not at all. In rev-vdW-DF2, 7 differences between them of over 0.2 eV (0.61 on average) were 25% off, and 100% had the right sign. So rev-vdW-DF2 missed our pass mark (0.2 eV and 25%, with differences under 50% off and 85% right in sign). Trends between faces are barely tested. No measured case had a halogen, a precursor or a large ligand, or was on Mo or a compound.", "A random 75 early fragments were searched again, about three times as hard and from another seed. In rev-vdW-DF2 that found a state over 0.1 eV lower (3% of a mean formation energy) in 6 of them, by at most 0.8 eV. The larger ones among them had had about 50 to 65 starts on PET-MAD, where later ones have 112."], "first_starts_that_became_something_else_on_PET-MAD": {"cyclo[C(CH2)CCHCHCH]* + H*": 8, "cyclo[C(CH2)CHCCHCH]* + H*": 5, "cyclo[C(CH)CHCHCHCH]* + H*": 3, "cyclo[C(CH)CCHCHCH]* + 2 H*": 1}, "adsorption_energy_eV": {"reaction": "cyclo[C(CH2)CHCHCHCH](g) → cyclo[C(CH2)CHCHCHCH]*", "rev-vdW-DF2": -4.34, "r²SCAN+rVV10": -4.88, "optB88-vdW": -4.14, "RPBE": -2.64, "range": "2.24 eV, 56% of their mean size (0.74 eV without RPBE)", "signs": "agree"}, "formation_energy_eV": {"reaction": "6 CH4(g) → cyclo[C(CH2)CHCHCHCH]* + 9 H2(g)", "rev-vdW-DF2": 3.49, "r²SCAN+rVV10": 3.96, "optB88-vdW": 3.63, "RPBE": 5.8, "range": "2.31 eV, 55% of their mean size (0.47 eV without RPBE)", "signs": "agree"}, "desorption": {"about": "Whole, by detailed balance with an ideal gas, assuming that every collision sticks with no barrier, on 15 sites a nm². It may react sooner. The adsorbate's atoms vibrate harmonically on a rigid slab, with imaginary modes and those under 50 cm⁻¹ raised to that, which understates the entropy of what is loosely bound.", "°C": [200, 300, 400], "rev-vdW-DF2_zero_point_change_on_adsorbing_eV": 0.03, "free_energy_of_adsorption_at_10_Pa_eV": {"rev-vdW-DF2": [-2.89, -2.6, -2.3], "r²SCAN+rVV10": [-3.43, -3.13, -2.83], "optB88-vdW": [-2.69, -2.39, -2.1], "RPBE": [-1.19, -0.89, -0.59]}, "log10_rate_constant_per_s": {"rev-vdW-DF2": [-26.9, -18.9, -13.3], "r²SCAN+rVV10": [-32.6, -23.6, -17.3], "optB88-vdW": [-24.7, -17.1, -11.8], "RPBE": [-8.7, -3.9, -0.6], "range": [23.9, 19.7, 16.7], "range_without_RPBE": [7.9, 6.5, 5.5]}}, "in_rev-vdW-DF2": {"bonded": "C to 1 Ir (×6)", "bonds_to_the_slab_Å": {"C1–Ir(s)": [2.16], "C4–Ir(s)": [2.29], "C5–Ir(s)": [2.14], "C7–Ir(s)": [2.24], "C9–Ir(s)": [2.24], "C11–Ir(s)": [2.14]}, "own_bonds_Å": {"C1–C4": 1.42, "C4–C5": 1.49, "C5–C7": 1.48, "C7–C9": 1.43, "C4–C11": 1.49, "C9–C11": 1.48}, "bader_charge_e": -0.12, "bader_charges_e": {"C1": -0.09, "C4": -0.07, "C5": -0.09, "C7": -0.08, "C9": -0.08, "C11": -0.09}, "work_function_eV": {"clean": 5.81, "with_it": 4.78}, "d_band_centre_of_the_bonded_atoms_when_clean_eV": -2.02, "largest_move_of_a_slab_atom_Å": 0.15, "wavenumbers_cm-1": "116 123 128 322 340 378 410 427 599 612 654 749 763 798 815 834 894 897 923 942 953 972 1039 1183 1189 1232 1296 1338 1362 1444 3012 3014 3019 3099 3100 3110", "poses_and_their_eV_above_it_on_the_structures_mesh": [["C to 1 Ir (×6)", 0.0], ["C to 1 Ir (×6)", 0.27]], "structure_Å": "C1 0.00 0.00 2.27; H2 -0.99 -0.32 2.62; H3 0.32 0.99 2.62; C4 1.00 -1.00 2.07; C5 2.47 -0.74 2.07; H6 2.84 0.07 2.70; C7 3.09 -2.08 2.17; H8 4.10 -2.22 2.57; C9 2.08 -3.09 2.17; H10 2.22 -4.10 2.57; C11 0.74 -2.47 2.07; H12 -0.07 -2.84 2.70; Ir(s) 0.15 -0.15 0.12; Ir(s) 2.93 -0.19 0.05; Ir(s) 2.98 -2.98 0.13; Ir(s) 0.19 -2.93 0.05"}, "run_times": ["a search for a fragment's poses with the learned potential PET-MAD (92 atoms): 755 s on 16 vCPUs (AMD EPYC).", "relaxations with a learned potential, and not DFT (92 atoms): 10 s on one shared H100.", "rev-vdW-DF2 relaxation of a slab, 3 runs (80 to 92 atoms): 58 to 135 s each on 16 vCPUs (AMD EPYC, Intel Xeon).", "rev-vdW-DF2 single point on a slab, with a search for lower electronic states, 3 runs (80 to 92 atoms): 42 to 520 s each on 16 vCPUs (AMD EPYC).", "r²SCAN+rVV10 single point on a slab, with a search for lower electronic states, 2 runs (80 to 92 atoms): 184 to 545 s each on 16 vCPUs (AMD EPYC, Intel Xeon).", "optB88-vdW single point on a slab, with a search for lower electronic states, 2 runs (80 to 92 atoms): 65 to 99 s each on 16 vCPUs (AMD EPYC, Intel Xeon).", "RPBE single point on a slab, with a search for lower electronic states, 2 runs (80 to 92 atoms): 84 to 89 s each on 16 vCPUs (Intel Xeon).", "rev-vdW-DF2 force constants of an adsorbate by finite differences in the DFT code, 2 runs (92 atoms): 825 to 1,049 s each on 16 vCPUs (AMD EPYC, Intel Xeon)."]}